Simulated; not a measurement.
{"reaction": "[Zn(NH2)2]2 → 2 Zn(NH2)2", "what": "Splitting the dimer of diamidozinc, in the gas", "ligands": {"NH2": "amido"}, "about": "Each species is calculated as one uncharged molecule in vacuum, in its lowest form found, whatever its form in a real solid, liquid or vapour. Molecules are chosen to fill series, and some have never been made.", "series": ["Splitting the dimer of M(NH2)2, in the gas", "Splitting the dimer of Zn(NH2)Z, in the gas", "Splitting the dimer of ZnZ2, in the gas"], "method": {"program": "The DFT code, in Gaussian basis sets, with all electrons and scalar relativity (X2C).", "structures": "Shapes, conformers and spins were searched with the learned potential OrbMol-v2. The lowest few of each spin were then relaxed in PBE0-D3(BJ), which also gave the harmonic vibrations. That used x2c-TZVPPall on C and H, and the energies' basis on other atoms.", "energies": "Single points on those structures, each with a search for lower electronic states, in x2c-TZVPPall (quadruple zeta from K on) with added diffuse functions, and with no counterpoise correction. Open shells are unrestricted, and so is a singlet where that lowers it. Each species has the spin that is lowest in ωB97M-V, which is the main method. ωB97M(2) is a double hybrid.", "CCSD(T)": "On restricted Hartree–Fock orbitals, in x2c-TZVPPall, plus MP2's change on going to x2c-QZVPPall with added diffuse functions. Hf to Hg instead have cc-pwCVTZ-PP and cc-pwCVQZ-PP, with core potentials. The valence is correlated, with any shells just under it, and the rest is frozen. It isn't extrapolated to a complete basis.", "thermal_terms": "An ideal gas at 1 bar, of rigid rotors with PBE0-D3(BJ)'s unscaled harmonic vibrations. The entropy of modes under about 100 cm⁻¹ is damped by Grimme's formula. Only one conformer counts, so entropies and free energies of floppy molecules are rough. All the methods share these terms, and the spin–orbit shift.", "charges_and_bond_orders": "Intrinsic charges and spin populations come from the DFT code's own form of intrinsic atomic orbitals, and bond orders are Wiberg–Mayer indices in similar orbitals.", "spin_orbit_coupling": "Only degenerate radicals' first-order lowering is counted, from their PBE0 orbitals, or for a free atom from the DFT code's built-in PBE atom."}, "check_against_measurements": "This reaction counts as unchecked, as the check had too few cases like it. On 20 measured enthalpies of splitting dimers (halides of Li, Na, K, Al, Ga, In, Sn and Fe, and Al2Me6), ωB97M-V is off by a mean of 5 kJ/mol (3.1%), and passes the marks that were set beforehand.", "check_of_the_search": "Of 139 random reactions that were searched again, with 2.5 times the effort and other random starts, 0 of 263 species and 2 of 32 saddles came out over 4 kJ/mol lower. The largest fall in a barrier was 41 kJ/mol (13%). The reaction enthalpies moved by a mean of 0.1 kJ/mol (0.04%). That leaves out 1 whose repeat hadn't ended.", "products_less_reactants": {"enthalpy_at_298_K_kJ_per_mol": {"ωB97M-V": 137.5, "PBE0-D3(BJ)": 137.9, "r²SCAN-D4": 136.8, "ωB97M(2)": 141.3, "CCSD(T)": 151.0}, "agreement": "The 5 values agree on its sign. They span 14 kJ/mol, or 10% of ωB97M-V's.", "its_parts_kJ_per_mol": {"ωB97M-V electronic energy": 145.0, "spin–orbit shift": 0.0, "PBE0-D3(BJ) zero-point energy": -9.8, "heating to 298 K": 2.3}, "PBE0-D3(BJ)_entropy_at_298_K_J_per_mol_K": 178, "ωB97M-V_Gibbs_energy_at_1_bar_kJ_per_mol": {"298 K": 84, "500 K": 46, "700 K": 9}, "D3(BJ)_dispersion's_part_of_PBE0's_value_kJ_per_mol": 11.6}, "ceilings_on_the_rate": {"method": "A rough ceiling, as no path was searched: the equilibrium constant, times the rate at which the two products would rejoin if every collision of hard spheres 5 Å across did so, and at most kT/h. A barrier to rejoining, a change of spin or the need to line up makes the real rate lower, perhaps by powers of ten. It's the forward rate alone, in the high-pressure limit, so a small molecule at a reactor's pressure can be far slower, and a surface far faster. The rates aren't checked against measurements, and an error of 10 kJ/mol changes one 8-fold at 300 °C. The methods share their entropies, whose error can be tenfold too, and isn't in the spread.", "200 °C": {"log10_of_the_rate_per_s": {"ωB97M-V": 3.8, "PBE0-D3(BJ)": 3.7, "r²SCAN-D4": 3.8, "ωB97M(2)": 3.3, "CCSD(T)": 2.3}, "spread_across_methods_in_powers_of_ten": 1.6, "in_ωB97M-V": {"set_by": "the products' parting", "ΔH_kJ_per_mol": 136, "log10_of_the_prefactor_of_exp(−ΔH/RT)_per_s": 18.7}}, "300 °C": {"log10_of_the_rate_per_s": {"ωB97M-V": 6.4, "PBE0-D3(BJ)": 6.4, "r²SCAN-D4": 6.5, "ωB97M(2)": 6.1, "CCSD(T)": 5.2}, "spread_across_methods_in_powers_of_ten": 1.3, "in_ωB97M-V": {"set_by": "the products' parting", "ΔH_kJ_per_mol": 135, "log10_of_the_prefactor_of_exp(−ΔH/RT)_per_s": 18.7}}, "400 °C": {"log10_of_the_rate_per_s": {"ωB97M-V": 8.3, "PBE0-D3(BJ)": 8.2, "r²SCAN-D4": 8.3, "ωB97M(2)": 8.0, "CCSD(T)": 7.2}, "spread_across_methods_in_powers_of_ten": 1.1, "in_ωB97M-V": {"set_by": "the products' parting", "ΔH_kJ_per_mol": 133, "log10_of_the_prefactor_of_exp(−ΔH/RT)_per_s": 18.6}}}, "species": [{"species": "[Zn(NH2)2]2", "name": "diamidozinc dimer", "formula": "H8N4Zn2", "spin": "singlet", "starts_relaxed": {"by the learned potential": 56, "by DFT, until clearly higher": 1}, "in_PBE0-D3(BJ)": {"bonds_to_the_centre": [{"ligand": "NH2", "count": 2, "binds": "bridging", "distances_Å": {"Zn–N": [2.008, 2.008]}, "sum_of_those_bonds'_orders": 0.59, "ligand's_intrinsic_charge_e": -0.68}, {"ligand": "NH2", "count": 2, "distances_Å": {"Zn–N": 1.825}, "bond_order": 0.56, "relaxed_force_constant_N_per_m": 266, "ligand's_intrinsic_charge_e": -0.71}], "angles_degrees": {"N–Zn–N": [89, 135]}, "distance_between_the_centres_Å": 2.865, "bond_order_between_the_centres": 0.0, "centre's_charge_e": {"intrinsic": 1.39, "Bader": 1.12}, "dipole_moment_D": 0.0, "highest_filled_level_eV": -6.2, "orbital_gap_eV": 5.34, "zero_point_energy_kJ_per_mol": 271.3, "entropy_at_298_K_J_per_mol_K": 423, "strongest_harmonic_infrared_bands_[cm⁻¹,km/mol]": [[298, 240], [419, 80], [647, 133], [722, 69], [778, 255]], "atoms_Å": "Zn 0.000 0.000 0.000; N 1.557 -1.253 0.201; H 1.516 -2.096 -0.360; H 2.462 -0.849 -0.008; N -0.635 1.078 -1.329; H -1.559 1.474 -1.277; H -0.414 0.894 -2.295; Zn 1.147 -1.508 2.150; N -0.410 -0.256 1.949; H -1.315 -0.661 2.157; H -0.371 0.587 2.510; N 1.783 -2.585 3.479; H 1.563 -2.398 4.444; H 2.709 -2.979 3.427"}}, {"species": "Zn(NH2)2", "name": "diamidozinc", "formula": "H4N2Zn", "spin": "singlet", "starts_relaxed": {"by the learned potential": 32, "by DFT, until clearly higher": 3}, "in_PBE0-D3(BJ)": {"bonds_to_the_centre": [{"ligand": "NH2", "count": 2, "distances_Å": {"Zn–N": 1.798}, "bond_order": 0.57, "relaxed_force_constant_N_per_m": 307, "ligand's_intrinsic_charge_e": -0.67}], "angles_degrees": {"N–Zn–N": [174]}, "centre's_charge_e": {"intrinsic": 1.34, "Bader": 1.06}, "dipole_moment_D": 1.2, "highest_filled_level_eV": -6.87, "orbital_gap_eV": 6.18, "zero_point_energy_kJ_per_mol": 130.8, "entropy_at_298_K_J_per_mol_K": 301, "strongest_harmonic_infrared_bands_[cm⁻¹,km/mol]": [[404, 252], [749, 83], [761, 43], [1562, 24], [3670, 29]], "atoms_Å": "Zn 0.000 0.000 0.000; N 0.708 0.151 -1.646; H 0.973 -0.696 -2.126; H 0.241 0.754 -2.307; N -0.658 0.024 1.674; H -1.363 -0.657 1.914; H -0.001 0.082 2.438"}}], "notes_on_the_results": {"remarks": ["The dimer is bridged by 2 NH2."]}, "run_times": ["search over shapes, conformers and spins, with the learned potential OrbMol-v2, 2 runs (7 to 14 atoms): 35 to 111 s each on 4 vCPUs (Intel Xeon).", "PBE0-D3(BJ) relaxations and vibrations, in the DFT code (14 atoms): 203 s on 8 vCPUs (AMD EPYC).", "single points in four functionals, with PBE0's charges and bond orders, in the DFT code (14 atoms): 90 s on 8 vCPUs (AMD EPYC).", "PBE0-D3(BJ) relaxations and vibrations, in the DFT code (7 atoms): 162 s on 4 vCPUs (AMD EPYC).", "single points in four functionals, with PBE0's charges and bond orders, in the DFT code (7 atoms): 59 s on 4 vCPUs (AMD EPYC).", "CCSD(T) in a triple-zeta basis, and MP2 in a quadruple-zeta one, in the DFT code (14 atoms): 481 s on 16 vCPUs (AMD EPYC).", "CCSD(T) in a triple-zeta basis, and MP2 in a quadruple-zeta one, in the DFT code (7 atoms): 22 s on 8 vCPUs (AMD EPYC)."]}